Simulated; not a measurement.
{"formula": "MgS", "space_group": "R3m", "property": "electronic permittivity and Born charges", "method": {"name": "HSE06 perturbation theory, with the ions held, on the structure from r²SCAN", "program": "dft", "known_error": "In our tests of HSE06 on 19 crystals without moments, the electronic permittivity was typically 2% from the measured one, and at worst 35% too low."}, "notes": ["The indices and the reflectance, at normal incidence, hold well below the gap and above the vibrations, and the polarisability is by Clausius and Mossotti's relation. A single permittivity is a mean over directions, and the single index and the reflectance follow from the mean electronic permittivity. The principal indices are listed lowest first, and the birefringence is their spread.", "Tensors have x along a and y in the plane of a and b, and a Born tensor is that of the atom at its site's listed position, with a row for each direction of the field. An element's sites are numbered in the structure's order.", "The structure's stability wasn't tested in HSE06.", "The remaining notes are on the crystal's structure and ground state.", "The gap in r²SCAN is typically 20 to 30% too narrow, by our tests."], "caution": "Some of these results are doubtful; see the notes after them.", "values": {"electronic_permittivity": 3.73, "refractive_index": 1.93, "principal_refractive_indices": [1.924, 1.924, 1.944], "birefringence": 0.02, "reflectance_below_the_gap": 0.101, "electronic_polarisability_Å3_per_formula_unit": 5.16, "electronic_permittivity_tensor": [[3.7, 0, 0], [0, 3.7, 0], [0, 0, 3.78]], "born_charges_e": [{"site": "Mg1", "mean": 1.9, "tensor": [[1.91, 0, 0], [0, 1.91, 0], [0, 0, 1.89]]}, {"site": "Mg2", "mean": 1.91, "tensor": [[1.89, 0, 0], [0, 1.89, 0], [0, 0, 1.95]]}, {"site": "Mg3", "mean": 1.92, "tensor": [[1.89, 0, 0], [0, 1.89, 0], [0, 0, 1.99]]}, {"site": "Mg4", "mean": 1.91, "tensor": [[1.89, 0, 0], [0, 1.89, 0], [0, 0, 1.95]]}, {"site": "Mg5", "mean": 1.91, "tensor": [[1.89, 0, 0], [0, 1.89, 0], [0, 0, 1.95]]}, {"site": "S1", "mean": -1.91, "tensor": [[-1.89, 0, 0], [0, -1.89, 0], [0, 0, -1.95]]}, {"site": "S2", "mean": -1.91, "tensor": [[-1.89, 0, 0], [0, -1.89, 0], [0, 0, -1.95]]}, {"site": "S3", "mean": -1.91, "tensor": [[-1.89, 0, 0], [0, -1.89, 0], [0, 0, -1.95]]}, {"site": "S4", "mean": -1.91, "tensor": [[-1.89, 0, 0], [0, -1.89, 0], [0, 0, -1.95]]}, {"site": "S5", "mean": -1.91, "tensor": [[-1.9, 0, 0], [0, -1.9, 0], [0, 0, -1.92]]}]}, "measured": ["Measured on MgS (rock salt, Fm-3m): electronic permittivity 5.1.", "Measured on MgS (rock-salt, Fm-3m): electronic permittivity 5.11.", "Measured on MgS (Fm-3m): refractive index 2.271 (at 589 nm, 298 K).", "Measured on MgS (B1, Fm-3m): refractive index 2.271 (at 589 nm)."], "structure": {"cell": {"a": 4.022, "c": 48.572}, "sites": [["Mg", "3a", 0, 0, 0], ["Mg", "3a", 0, 0, 0.1332], ["Mg", "3a", 0, 0, 0.2663], ["Mg", "3a", 0, 0, 0.3999], ["Mg", "3a", 0, 0, 0.5331], ["S", "3a", 0, 0, 0.0505], ["S", "3a", 0, 0, 0.1837], ["S", "3a", 0, 0, 0.317], ["S", "3a", 0, 0, 0.4505], ["S", "3a", 0, 0, 0.5836]], "relaxed_in": "r²SCAN", "starting_structure": "a calculated one from the Alexandria database"}, "ground_state": {"method": "r²SCAN", "program": "dft", "energy_above_hull_meV_per_atom": 24, "magnetic_order": "none"}, "notes_on_the_results": {"notes": ["Those differ slightly, which adds to the error of any difference between the runs, and can by itself fail a check.", "The field's k-mesh was a little too coarse. So HSE06's response is corrected by two thirds of the change that r²SCAN shows from that mesh to a converged one, since HSE06's electronic permittivity changed by about that share in our tests. Uncorrected, the mean electronic permittivity is 3.69.", "The remaining notes are on the crystal's structure and ground state.", "The crystal lies 24 meV per atom above another structure of this formula, a measured one (COD 9008672) in space group Fm-3m."]}, "run_times": {"this_property": ["HSE06 single point (10 atoms, 16 k-points): 11 s on 16 vCPUs (Intel Xeon).", "HSE06 DFPT permittivity and Born charges with their ground state (10 atoms, 16 k-points): 4.8 min on 16 vCPUs (Intel Xeon).", "r²SCAN DFPT permittivity and Born charges with their ground state (10 atoms, 16 k-points): 68 s on 4 vCPUs (Intel Xeon).", "r²SCAN DFPT permittivity and Born charges with their ground state (10 atoms, 49 k-points, further k-points of its own for the field's response): 17 s on 16 vCPUs (AMD EPYC).", "Together these used 88 vCPU-minutes."]}}